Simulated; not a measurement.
{"formula": "Ag2HgI3Br", "space_group": "Cm", "property": "relaxed structure and formation energy", "method": {"name": "r²SCAN+rVV10", "program": "dft"}, "notes": ["A learned potential took the relaxation's first steps, and DFT finished it. No distortion of lower symmetry was looked for, except any that an order of spins or orbitals brings, so the crystal may be unstable against one.", "The values with spin–orbit coupling rest on a further run, with no atom moved. All the others leave it out.", "The hull is built from a list of measured and predicted phases of these elements, in the same method. Most of those were relaxed by a learned potential and then loosely by DFT, which in a few left the potential's cell as it was.", "In our tests the cohesive energies of 22 transition metals missed by 0.4 eV per atom on average, and a compound carries its elements' errors in proportion.", "A label such as I1 counts that element's sites, in the structure's order.", "Our list of phases has no other structure of this formula, so none was compared.", "r²SCAN+rVV10 puts Cu's and Ag's filled d levels too high, so such a compound's gap is typically 1 to 2 eV too narrow, and can close.", "With spin–orbit coupling a gap in r²SCAN+rVV10 is usually too narrow, so it needn't be nearer the real one than the gap without."], "structure": {"cell": {"a": 8.852, "b": 8.912, "c": 6.228, "beta": 91.08}, "sites": [["Ag", "4b", 0, 0.2334, 0], ["Hg", "2a", 0.2642, 0, 0.508], ["I", "2a", 0.5174, 0, 0.2446], ["I", "4b", 0.2452, 0.2746, 0.7219], ["Br", "2a", 0.9976, 0, 0.2687]], "relaxed_in": "r²SCAN+rVV10", "before_relaxation": {"source": "a calculated one from the Open Quantum Materials Database", "space_group": "Cm", "cell": {"a": 8.959, "b": 8.876, "c": 6.453, "beta": 91.36}, "sites": [["Ag", "4b", 0, 0.2468, 0], ["Hg", "2a", 0.2518, 0, 0.4997], ["I", "2a", 0.5179, 0, 0.2657], ["I", "4b", 0.2456, 0.2724, 0.7313], ["Br", "2a", 0.9956, 0, 0.2553]]}}, "values": {"formation_energy_eV_per_atom": -0.32, "energy_above_hull_meV_per_atom": 23, "cohesive_energy_eV_per_atom": 2.17, "band_gap_eV": 1.39, "gap_is_direct": true, "least_direct_gap_eV": 1.39, "density_g_per_cm3": 5.93, "volume_Å3_per_atom": 35.09, "magnetic_order": "none", "formation_energy_with_spin_orbit_eV_per_atom": -0.313, "band_gap_with_spin_orbit_eV": 1.2, "least_direct_gap_with_spin_orbit_eV": 1.2, "dimensions_of_bonding": 3, "is_polar": true, "nearest_neighbours_Å": {"Ag–Br": 2.67, "Hg–Br": 2.77, "Hg–I": 2.79}, "neighbours": {"Ag": "1 Br at 2.67 Å and 3 I (1 at 2.82 and 2 at 2.83 Å) [AgBrI₃ tetrahedron, angles 101 to 120°]", "Hg": "1 Br at 2.77 Å and 3 I (2 at 2.79 and 1 at 2.80 Å) [HgBrI₃ tetrahedron, angles 101 to 122°]", "I1": "1 Hg at 2.80 Å and 2 Ag at 2.83 Å", "I2": "1 Hg at 2.79 Å and 2 Ag at 2.82 and 2.83 Å", "Br": "2 Ag at 2.67 Å and 1 Hg at 2.77 Å"}, "lowest_mixture_of_other_formulas": [{"formula": "HgI2", "space_group": "Cmc2_1", "share_of_atoms": 0.429, "formation_energy_eV_per_atom": -0.332, "structure_is_from": "the Materials Project"}, {"formula": "AgBr", "space_group": "Fm-3m", "share_of_atoms": 0.286, "formation_energy_eV_per_atom": -0.436, "structure_is_from": "the Materials Project"}, {"formula": "AgI", "space_group": "P6_3mc", "share_of_atoms": 0.286, "formation_energy_eV_per_atom": -0.269, "structure_is_from": "the Materials Project"}], "energy_above_that_mixture_meV_per_atom": 23}, "notes_on_the_results": {"notes": ["Through its 3 I and 1 Br, Ag shares corners with 4 Ag (Ag–Br/I–Ag 102 to 114°) and 4 Hg. Through its 3 I and 1 Br, Hg shares corners with 8 Ag.", "The formation energy is relative to fcc Ag, solid Hg, solid I₂ and solid Br₂.", "No moments survive from a start with parallel spins.", "The band gap is direct, at Γ."], "on_the_method": {"known_error": "On compounds with a large volume per atom in our tests, it missed measured formation enthalpies by 0.06 eV per atom and volumes by 1.7% on average. Its competing phases and elements may have used any of our builds. Put on one zero, their energies agreed within 0.13 meV per atom in nine of ten, but about one magnetic run in fifty ended in another state."}}, "run_times": {"relaxation_and_ground_state": ["The learned potential PET-MAD, first guess at the structure, which DFT may not use (7 atoms): 10 s on 4 vCPUs (AMD EPYC).", "r²SCAN+rVV10 single point, 2 runs (7 atoms): 14 s (30 k-points) and 29 s (36 k-points, spin-polarised) on 4 vCPUs (Intel Xeon).", "r²SCAN+rVV10 relaxation (7 atoms, 36 k-points, 8 steps): 40 s on 4 vCPUs (Intel Xeon).", "r²SCAN+rVV10 relaxation (7 atoms, 144 k-points, 5 steps): 38 s on 16 vCPUs (Intel Xeon).", "r²SCAN+rVV10 single point with band energies (7 atoms, 36 k-points, bands at 98 k-points): 28 s on 16 vCPUs (Intel Xeon).", "r²SCAN+rVV10 single point with band energies (7 atoms, 36 k-points, bands at 5 k-points): 13 s on 4 vCPUs (Intel Xeon).", "r²SCAN+rVV10+SOC single point with band energies, 2 runs (7 atoms, 30 k-points): 23 s (bands at 11 k-points) and 23 s (with a search for the band edges over many further k-points) on 16 vCPUs (Intel Xeon).", "Together these used 37 vCPU-minutes."]}}